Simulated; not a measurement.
{"formula": "Ag2CdGeCl6", "space_group": "R3", "property": "relaxed structure and formation energy", "method": {"name": "r²SCAN+rVV10", "program": "dft"}, "notes": ["A learned potential took the relaxation's first steps, and DFT finished it. No distortion of lower symmetry was looked for, except any that an order of spins or orbitals brings, so the crystal may be unstable against one.", "The hull is built from a list of measured and predicted phases of these elements, in the same method. Most of those were relaxed by a learned potential and then loosely by DFT, which in a few left the potential's cell as it was.", "In our tests the cohesive energies of 22 transition metals missed by 0.4 eV per atom on average, and a compound carries its elements' errors in proportion.", "A label such as Ag1 counts that element's sites, in the structure's order.", "The formation energy is relative to fcc Ag, hcp Cd, diamond Ge and Cl₂ molecules.", "Our list of phases has no other structure of this formula, so none was compared.", "r²SCAN+rVV10 puts Cu's and Ag's filled d levels too high, so such a compound's gap is typically 1 to 2 eV too narrow, and can close."], "structure": {"cell": {"a": 6.768, "c": 17.983}, "sites": [["Ag", "3a", 0, 0, 0], ["Ag", "3a", 0, 0, 0.4945], ["Cd", "3a", 0, 0, 0.7013], ["Ge", "3a", 0, 0, 0.2029], ["Cl", "9b", 0.0317, 0.3435, 0.7749], ["Cl", "9b", 0.0335, 0.6847, 0.2758]], "relaxed_in": "r²SCAN+rVV10", "before_relaxation": {"source": "a calculated one from the Alexandria database", "space_group": "R3", "cell": {"a": 6.865, "c": 18.382}, "sites": [["Ag", "3a", 0, 0, 0], ["Ag", "3a", 0, 0, 0.4939], ["Cd", "3a", 0, 0, 0.7023], ["Ge", "3a", 0, 0, 0.2038], ["Cl", "9b", 0.0334, 0.3457, 0.7752], ["Cl", "9b", 0.0343, 0.6858, 0.276]]}}, "values": {"formation_energy_eV_per_atom": -0.942, "energy_above_hull_meV_per_atom": 64, "cohesive_energy_eV_per_atom": 2.9, "band_gap_eV": 2.88, "gap_is_direct": false, "least_direct_gap_eV": 3.08, "density_g_per_cm3": 4.28, "volume_Å3_per_atom": 23.78, "magnetic_order": "none", "dimensions_of_bonding": 3, "is_polar": true, "nearest_neighbours_Å": {"Cd–Cl": 2.59, "Ge–Cl": 2.61, "Ag–Cl": 2.62}, "neighbours": {"Ag1": "6 Cl (3 at 2.64 and 3 at 2.88 Å) [AgCl₆ octahedron, angles 79 to 106°]", "Ag2": "6 Cl (3 at 2.62 and 3 at 2.94 Å) [AgCl₆ octahedron, uneven bonds, angles 76 to 108°]", "Cd": "6 Cl (3 at 2.59 and 3 at 2.67 Å) [CdCl₆ octahedron, angles 86 to 96°]", "Ge": "6 Cl (3 at 2.61 and 3 at 2.72 Å) [GeCl₆ octahedron, angles 85 to 97°]", "Cl1": "1 Cd at 2.59 Å, 2 Ag at 2.62 and 2.88 Å and 1 Ge at 2.72 Å", "Cl2": "1 Ge at 2.61 Å, 2 Ag at 2.64 and 2.94 Å and 1 Cd at 2.67 Å"}, "shortest_distances_of_other_pairs_Å": {"Ag–Ge": 3.65, "Ag–Cd": 3.72}, "lowest_mixture_of_other_formulas": [{"formula": "GeCl4", "space_group": "P2_1/c", "share_of_atoms": 0.5, "formation_energy_eV_per_atom": -1.155, "structure_is_from": "the Materials Project"}, {"formula": "CdCl2", "space_group": "R-3m", "share_of_atoms": 0.3, "formation_energy_eV_per_atom": -1.429, "structure_is_from": "the Materials Project"}, {"formula": "Ag", "share_of_atoms": 0.2}], "energy_above_that_mixture_meV_per_atom": 64}, "notes_on_the_results": {"notes": ["Through its 6 Cl, Ag1 shares a face with 1 Ge, edges with 3 Cd, and corners with 6 Ag (Ag–Cl–Ag 125 to 127°) and 3 Ge. Through its 6 Cl, Ag2 shares a face with 1 Cd, edges with 3 Ge, and corners with 6 Ag (Ag–Cl–Ag 125 to 127°) and 3 Cd. Through its 6 Cl, Cd shares a face with 1 Ag, edges with 3 Ag, and corners with 3 Ag and 6 Ge. Through its 6 Cl, Ge shares a face with 1 Ag, edges with 3 Ag, and corners with 3 Ag and 6 Cd.", "No moments survive from a start with parallel spins.", "The band gap is indirect, from the zone-boundary point k = (0, 0.5, 1) to the zone-boundary point k = (0.5, 0, 0.5). The least direct gap lies at the zone-boundary point k = (0.5, 0, 0.5). Here k is in the reciprocal axes of the conventional cell."], "on_the_method": {"known_error": "On compounds with a large volume per atom in our tests, it missed measured formation enthalpies by 0.06 eV per atom and volumes by 1.7% on average. Its competing phases and elements may have used any of our builds. Put on one zero, their energies agreed within 0.13 meV per atom in nine of ten, but about one magnetic run in fifty ended in another state."}}, "run_times": {"relaxation_and_ground_state": ["The learned potential PET-MAD, first guess at the structure, which DFT may not use (10 atoms): 14 s on 4 vCPUs (Intel Xeon).", "r²SCAN+rVV10 single point (10 atoms, 50 k-points, spin-polarised): 11 s on 4 vCPUs (Intel Xeon).", "r²SCAN+rVV10 relaxation, 2 runs (10 atoms): 13 s (50 k-points, 6 steps) and 13 s (196 k-points, 2 steps) on 16 vCPUs (Intel Xeon).", "r²SCAN+rVV10 single point with band energies, 2 runs (10 atoms, 50 k-points): 17 s (bands at 14 k-points) and 19 s (bands at 42 k-points) on 4 vCPUs (Intel Xeon).", "Together these used 11 vCPU-minutes."]}}